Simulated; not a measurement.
{"material": "amorphous Fe₆₅B₂₅Si₁₀", "nominal_atomic_percent": {"B": 25.0, "Fe": 65.0, "Si": 10.0}, "how_its_cells_were_made": "The learned potential PET-OMat-S 1.0 cooled 4 melts of about 100 atoms (starting temperature 2400 to 2700 K) at 67 to 75 K/ps, with its pressure corrected to DFT's, to 45% of their starting temperature, and then to 300 K in a few ps. VASP, in r²SCAN at one k-point, with collinear spin from a ferromagnetic start, then relaxed each glass's atoms and volume at 0 K. So fast a quench leaves more disorder than a real glass has, and the composition may really crystallise or unmix.", "cell": "Number 2 of 4. One cell's values scatter about the glass's.", "atoms_in_the_cell": {"B": 26, "Fe": 67, "Si": 10}, "structure": {"method": "A learned potential's quench, relaxed in r²SCAN by VASP.", "cubic_cell_side_angstrom": 10.138, "positions_angstrom": {"B": [[7.03, 0.46, 8.79], [1.79, 5.61, 1.29], [0.28, 1.04, 0.67], [3.48, 3.29, 10.12], [8.25, 2.19, 4.28], [9.07, 8.35, 9.51], [5.39, 3.04, 3.57], [0.82, 4.73, 2.58], [3.89, 3.92, 3.06], [4.13, 0.0, 7.94], [8.62, 4.57, 1.78], [4.49, 0.24, 4.4], [8.03, 3.12, 0.93], [2.65, 6.89, 8.67], [4.81, 8.55, 0.55], [9.82, 0.37, 2.14], [1.9, 8.4, 9.48], [7.53, 8.46, 6.16], [6.21, 7.28, 3.6], [8.61, 1.23, 8.56], [8.22, 4.29, 9.73], [9.01, 6.51, 4.21], [7.03, 1.69, 1.3], [10.09, 8.13, 8.03], [3.26, 7.24, 6.91], [8.99, 2.61, 5.75]], "Fe": [[8.11, 8.35, 3.89], [6.0, 9.08, 4.71], [4.42, 6.97, 4.88], [0.14, 1.56, 4.35], [6.88, 5.22, 8.25], [6.85, 8.49, 9.45], [2.97, 3.33, 7.61], [2.91, 7.35, 0.75], [8.42, 0.24, 0.32], [4.21, 3.74, 5.18], [0.86, 9.04, 1.08], [5.42, 6.6, 9.91], [8.56, 3.58, 7.66], [4.69, 7.23, 2.32], [0.69, 5.83, 4.56], [7.27, 3.13, 2.82], [6.22, 1.55, 4.88], [8.43, 0.17, 5.38], [5.65, 0.36, 0.24], [0.08, 6.67, 2.32], [4.02, 5.11, 1.23], [1.73, 3.53, 3.94], [2.28, 0.78, 7.64], [7.73, 6.22, 2.62], [7.98, 0.55, 2.95], [0.59, 6.87, 9.72], [0.58, 3.82, 6.08], [2.32, 3.48, 1.68], [1.77, 2.14, 9.76], [7.25, 3.78, 5.38], [2.77, 5.74, 3.25], [0.13, 4.59, 0.49], [5.62, 5.16, 3.45], [3.93, 9.55, 2.27], [4.24, 8.28, 8.65], [1.03, 6.15, 7.33], [9.88, 2.66, 2.07], [0.2, 9.21, 3.7], [4.07, 5.56, 7.65], [4.3, 1.32, 6.28], [8.32, 6.37, 0.16], [3.03, 9.95, 9.85], [8.42, 6.97, 7.9], [2.47, 10.04, 4.38], [5.65, 0.97, 2.7], [9.17, 4.3, 3.88], [3.59, 1.91, 3.59], [5.0, 4.19, 9.27], [9.58, 7.82, 5.88], [5.17, 3.04, 1.42], [7.22, 6.61, 5.25], [1.7, 0.89, 2.25], [6.94, 2.49, 9.43], [0.06, 1.73, 7.24], [1.98, 7.71, 5.22], [0.4, 10.05, 9.02], [3.92, 9.08, 6.09], [1.83, 8.53, 7.53], [7.35, 1.65, 7.0], [8.48, 9.49, 7.72], [6.61, 4.84, 0.92], [2.44, 5.01, 9.53], [5.8, 7.41, 7.1], [6.07, 9.79, 7.14], [4.44, 1.8, 8.88], [6.47, 8.8, 1.98], [9.5, 2.54, 9.69]], "Si": [[0.63, 9.87, 6.04], [2.15, 2.03, 5.65], [9.01, 5.42, 6.14], [2.22, 8.06, 2.9], [3.63, 1.47, 1.14], [5.59, 3.17, 7.19], [5.66, 5.27, 6.03], [0.74, 3.9, 8.4], [2.62, 5.3, 5.73], [8.76, 8.41, 1.56]]}}, "density": {"method": "The volume that VASP's r²SCAN gave after the learned potential's quench.", "known_error": "Against 31 measured amorphous metals it was 3% high on average, and its root-mean-square error in a change was 9%.", "g_per_cm3": 6.86}}